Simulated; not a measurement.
{"formula": "Ag7MgF12", "space_group": "R-3", "property": "band gap", "method": {"name": "HSE06, without phonons or spin–orbit coupling", "program": "dft", "known_error": "In our tests HSE06 and r²SCAN disagreed on which magnets are half-metals, as on Co₂MnSi and Co₂FeSi, and we have no test of one spin's gap against measurement."}, "notes": ["HSE06 exaggerates a metal's splitting of the spins, and can make a half-metal of one that really has no such gap, or no moments.", "The calculation keeps the crystal's symmetry, so it could miss a gap that needs orbitals or charges to order, or atoms to pair.", "The remaining notes are on the crystal's structure and ground state.", "Without a U, r²SCAN can turn an insulating oxide or halide with moments into a metal.", "r²SCAN can give a metal moments that are too large, or that the real one lacks, and can choose the wrong order."], "caution": "The crystal's structure or ground state is in some doubt; see the notes after the results.", "structure": {"cell": {"a": 15.442, "c": 5.908}, "sites": [["Ag", "3a", 0, 0, 0], ["Ag", "18f", 0.0766, 0.2457, 0.5075], ["Mg", "3b", 0, 0, 0.5], ["F", "18f", 0.0466, 0.6032, 0.0177], ["F", "18f", 0.0463, 0.9265, 0.6949]], "relaxed_in": "r²SCAN", "starting_structure": "a calculated one from the Alexandria database"}, "values": {"band_gap_eV": 0.0, "gap_of_one_spin_eV": 3.56, "sizes_of_the_largest_moments_within_atomic_spheres_μB": {"Ag": 0.31, "F": 0.14}}, "ground_state": {"method": "r²SCAN", "program": "dft", "energy_above_hull_meV_per_atom": 103, "band_gap_eV": 0.0, "magnetic_order": "ferromagnetic", "kind_of_order_is_decided_in_this_method": false}, "notes_on_the_results": {"notes": ["It is a half-metal in HSE06: the majority spin has a gap of 3.56 eV, with the Fermi level about 0.8 eV above the gap's lower edge.", "In r²SCAN it is a half-metal too.", "The remaining notes are on the crystal's structure and ground state.", "The magnetic order is undecided, since the lowest states are too close to rank with confidence.", "The ground state's Fermi level lies about 0.6 eV below a gap of about 1.5 eV, with 3 holes between them for every 20 atoms."]}, "run_times": {"this_property": ["HSE06 single point with band energies, 2 runs (20 atoms, 54 k-points, bands at 6 k-points, spin-polarised): 1.9 to 2.5 min each on 32 vCPUs.", "PBEsol+U single point, 2 runs (20 atoms, 7 k-points, spin-polarised): 11 to 12 s each on 4 vCPUs (AMD EPYC).", "PBEsol+U search for the lowest filling of the orbitals (20 atoms, 7 k-points, spin-polarised, light settings): 15 s on 4 vCPUs (AMD EPYC).", "Together these used 2.4 vCPU-hours."]}}